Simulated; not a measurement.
{"formula": "Gd3Pt", "space_group": "Pnma", "property": "Bader charges", "method": {"name": "r²SCAN, with Bader's analysis of the density", "program": "our DFT code", "known_error": "In our tests on over 100 crystals, our DFT code's and VASP's mean charges of an element differed by 0.01 e in the median, and by about 0.3 e at most, in perchlorates, where our DFT code's match a calculation with all the electrons."}, "notes": ["A Bader charge is not an oxidation state: in a salt it's usually smaller, and in an alloy it also counts how the atoms share the space.", "Our own script averages the atoms' charges, and gives any maximum of the density on a bond between two like atoms of a non-metal or metalloid to those atoms.", "Electrons between the atoms, as in an electride, count as an atom's unless the density has a maximum there.", "The values leave out spin–orbit coupling.", "The remaining notes are on the crystal's structure and ground state.", "r²SCAN can choose the wrong magnetic order in a metal."], "caution": "The crystal's structure or ground state is in some doubt; see the notes after the results.", "values": {"mean_charges_e": {"Gd": 0.83, "Pt": -2.49}, "mean_basin_volumes_Å3": {"Gd": 26.6, "Pt": 35.7}}, "structure": {"cell": {"a": 7.165, "b": 10.003, "c": 6.454}, "sites": [["Gd", "4c", 0.0397, 0.25, 0.157], ["Gd", "8d", 0.1798, 0.0642, 0.6665], ["Pt", "4c", 0.3828, 0.25, 0.927]], "relaxed_in": "r²SCAN", "starting_structure": "a calculated one from the Materials Project"}, "ground_state": {"method": "r²SCAN", "program": "our DFT code", "energy_above_hull_meV_per_atom": 19, "magnetic_order": "ferromagnetic", "kind_of_order_is_decided_in_this_method": false}, "notes_on_the_results": {"notes": ["The remaining notes are on the crystal's structure and ground state.", "The magnetic order is undecided, since the lowest states are too close to rank with confidence."]}, "run_times": {"this_property": ["Our DFT code, r²SCAN single point with Bader charges (16 atoms, 200 k-points, spin-polarised): 2.4 min on 16 vCPUs (AMD EPYC)."]}}